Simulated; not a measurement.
{"formula": "Sc2Zn2Ga", "space_group": "P4/mbm", "property": "relaxed structure and formation energy", "method": {"name": "r²SCAN", "program": "dft", "known_error": "On alloys and other crystals with few anions or none in our tests, it missed measured formation enthalpies by 0.05 eV per atom and volumes by 1.5% on average. Its competing phases and elements may have used any of our builds. Put on one zero, their energies agreed within 0.13 meV per atom in nine of ten, but about one magnetic run in fifty ended in another state."}, "notes": ["A learned potential took the relaxation's first steps, and DFT finished it. No distortion of lower symmetry was looked for, except any that an order of spins or orbitals brings, so the crystal may be unstable against one.", "The hull is built from a list of measured and predicted phases of these elements, in the same method. Most of those were relaxed by a learned potential and then loosely by DFT, which in a few left the potential's cell as it was.", "In our tests the cohesive energies of 22 transition metals missed by 0.4 eV per atom on average, and a compound carries its elements' errors in proportion.", "The states at the Fermi level are averaged over about 0.1 eV.", "The formation energy is relative to hcp Sc (ferromagnetic in r²SCAN, unlike the real metal; the moments lower that metal by about 40 meV per Sc atom), hcp Zn and α-Ga.", "Our list of phases has no other structure of this formula, so none was compared."], "structure": {"cell": {"a": 6.568, "c": 4.205}, "sites": [["Sc", "4g", 0.171, 0.671, 0], ["Zn", "4h", 0.3695, 0.8695, 0.5], ["Ga", "2b", 0, 0, 0.5]], "relaxed_in": "r²SCAN", "before_relaxation": {"source": "a calculated one from the Alexandria database", "space_group": "P4/mbm", "cell": {"a": 6.713, "c": 4.11}, "sites": [["Sc", "4g", 0.1703, 0.6703, 0], ["Zn", "4h", 0.3698, 0.8698, 0.5], ["Ga", "2b", 0, 0, 0.5]]}}, "values": {"formation_energy_eV_per_atom": -0.451, "energy_above_hull_meV_per_atom": 82, "cohesive_energy_eV_per_atom": 3.22, "band_gap_eV": 0.0, "states_at_fermi_level_per_eV_per_atom": 0.61, "unenhanced_sommerfeld_coefficient_mJ_per_K2_per_mol_of_atoms": 1.45, "density_g_per_cm3": 5.32, "volume_Å3_per_atom": 18.14, "magnetic_order": "none", "dimensions_of_bonding": 3, "is_polar": false, "nearest_neighbours_Å": {"Zn–Zn": 2.42, "Zn–Ga": 2.57, "Sc–Zn": 2.8}, "neighbours": {"Sc": "6 Zn (2 at 2.80 and 4 at 2.90 Å), 5 Sc (1 at 3.18 and 4 at 3.44 Å) and 4 Ga at 3.22 Å", "Zn": "1 Zn at 2.42 Å, 2 Ga at 2.57 Å and 6 Sc (2 at 2.80 and 4 at 2.90 Å)", "Ga": "4 Zn at 2.57 Å and 8 Sc at 3.22 Å [cuboctahedron]"}, "lowest_mixture_of_other_formulas": [{"formula": "ScZnGa", "space_group": "P6_3mc", "share_of_atoms": 0.6, "formation_energy_eV_per_atom": -0.617, "structure_is_from": "our own calculations"}, {"formula": "ScZn", "space_group": "Pm-3m", "share_of_atoms": 0.4, "formation_energy_eV_per_atom": -0.407, "structure_is_from": "the Materials Project"}], "energy_above_that_mixture_meV_per_atom": 82}, "notes_on_the_results": {"notes": ["No lower state came from starting with parallel or opposed spins."]}, "run_times": {"relaxation_and_ground_state": ["The learned potential PET-MAD, first guess at the structure, which DFT may not use (10 atoms): 13 s on 4 vCPUs (Intel Xeon).", "r²SCAN single point, 9 runs (10 atoms): from 10 s (192 k-points, light settings) to 38 s (180 k-points, spin-polarised, light settings) on 4 vCPUs (Intel Xeon), summing to 3.2 min.", "r²SCAN single point, 3 runs (20 atoms, 96 k-points, spin-polarised, light settings): 10 to 18 s each on 16 vCPUs (Intel Xeon), summing to 39 s.", "r²SCAN relaxation (10 atoms, 192 k-points, 5 steps): 20 s on 4 vCPUs (Intel Xeon).", "r²SCAN relaxation (10 atoms, 504 k-points, 6 steps): 6 s on 16 vCPUs (AMD EPYC).", "r²SCAN single point with band energies (10 atoms, 250 k-points, bands at 138 k-points): 16 s on 16 vCPUs (Intel Xeon).", "Together these used 31 vCPU-minutes."]}}